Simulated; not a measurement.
{"formula": "Ce5Sn3", "space_group": "I4/mcm", "property": "a calculation that gave no result", "of": {"calculation": "a solute", "settings": {"element": "Cu", "on": "any", "vacancy": false}}, "method": {"name": "a solute, for the crystal as relaxed in r²SCAN", "program": "dft"}, "notes": ["The remaining notes are on the crystal's structure and ground state.", "r²SCAN leaves the 4f electron of trivalent Ce at the Fermi level, which can make an insulator a metal. A partly filled 4f shell has several states in r²SCAN, and a calculation can end in one that is up to 0.1 eV per atom above the lowest.", "r²SCAN can give a metal moments that are too large, or that the real one lacks, and can choose the wrong order."], "structure": {"cell": {"a": 12.676, "c": 6.228}, "sites": [["Ce", "4b", 0, 0.5, 0.25], ["Ce", "16k", 0.084, 0.2184, 0], ["Sn", "4a", 0, 0, 0.25], ["Sn", "8h", 0.1596, 0.6596, 0]], "relaxed_in": "r²SCAN", "starting_structure": "a measured one from the Crystallography Open Database"}, "ground_state": {"method": "r²SCAN", "program": "dft", "energy_above_hull_meV_per_atom": 0, "magnetic_order": "ferromagnetic"}, "notes_on_the_results": {"notes": ["It was stopped before it finished."]}, "run_times": {"this_calculation": ["Choice of a supercell: 2 s on 16 vCPUs (AMD EPYC).", "r²SCAN single point, 3 runs (16 atoms, 375 k-points, spin-polarised): 3.8 to 9.4 min each on 16 vCPUs, summing to 23 min.", "r²SCAN single point, 3 runs (48 atoms, 16 k-points, spin-polarised): 66 min to 1.9 h each on 32 vCPUs (Intel Xeon), summing to 4.8 h.", "r²SCAN relaxation in a fixed cell, with its SCF unconverged, 7 runs (48 atoms, 16 k-points, spin-polarised): 10 to 66 min each on 16 vCPUs, summing to 3.9 h.", "r²SCAN relaxation in a fixed cell, 5 runs (48 atoms, 16 k-points, spin-polarised): from 93 min (4 steps) to 4.1 h (5 steps) on 32 vCPUs, summing to 14 h.", "r²SCAN relaxation in a fixed cell, unfinished, 2 runs (48 atoms, 16 k-points, spin-polarised): 5.0 h each on 32 vCPUs (Intel Xeon).", "r²SCAN single point, with its SCF unconverged, 3 runs (48 atoms, spin-polarised): from 33 min (16 k-points) to 63 min (5×5×5 k-mesh) on 16 vCPUs, summing to 2.2 h.", "r²SCAN single point, unfinished, 2 runs (48 atoms, spin-polarised): 5.0 h (16 k-points) and 5.0 h (5×5×5 k-mesh) on 16 vCPUs (Intel Xeon).", "Together these used 1181 vCPU-hours."]}}